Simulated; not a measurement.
{"formula": "KSi", "space_group": "I4_1/acd", "property": "dielectric response", "method": {"name": "r²SCAN perturbation theory, at 0 K", "program": "dft", "known_error": "In our tests against measurements, in r²SCAN, electronic permittivities of main-group and closed-shell compounds were typically 4% too high (65 crystals), and static ones under 20 were 4% off (85, mostly measured at room temperature)."}, "notes": ["The indices and the reflectance, at normal incidence, hold well below the gap and above the vibrations, and the polarisability is by Clausius and Mossotti's relation. A single permittivity is a mean over directions, and the single index and the reflectance follow from the mean electronic permittivity. The principal indices are listed lowest first, and the birefringence is their spread.", "Tensors have x along a and y in the plane of a and b, and a Born tensor is that of the atom at its site's listed position, with a row for each direction of the field. An element's sites are numbered in the structure's order.", "The listed frequencies are harmonic, at Γ and transverse, with each degenerate set given once. Stability away from Γ wasn't calculated.", "The remaining notes are on the crystal's structure and ground state.", "A real form can lie above another if it is made at high pressure or temperature. DFT can also misrank two forms, as r²SCAN puts rutile above anatase, and hcp Co above bcc.", "The gap in r²SCAN is typically 20 to 30% too narrow, by our tests."], "caution": "Some of these results are doubtful; see the notes after them.", "structure": {"origin_choice": 2, "cell": {"a": 10.585, "c": 17.207}, "sites": [["K", "16e", 0.1427, 0, 0.25], ["K", "16f", 0.1221, 0.3721, 0.125], ["Si", "32g", 0.0614, 0.1531, 0.4242]], "relaxed_in": "r²SCAN", "starting_structure": "a calculated one from the Materials Project"}, "values": {"static_permittivity": 10.4, "electronic_permittivity": 6.15, "ionic_permittivity": 4.22, "refractive_index": 2.48, "principal_refractive_indices": [2.477, 2.477, 2.487], "birefringence": 0.009, "reflectance_below_the_gap": 0.181, "electronic_polarisability_Å3_per_formula_unit": 9.09, "static_permittivity_tensor": [[10.5, 0, 0], [0, 10.5, 0], [0, 0, 10.1]], "electronic_permittivity_tensor": [[6.14, 0, 0], [0, 6.14, 0], [0, 0, 6.18]], "born_charges_e": [{"site": "K1", "mean": 1.1, "tensor": [[1.08, 0, 0], [0, 1.27, 0.29], [0, 0.34, 0.96]]}, {"site": "K2", "mean": 1.14, "tensor": [[1.09, -0.24, -0.04], [-0.24, 1.09, 0.04], [0.01, -0.01, 1.24]]}, {"site": "Si", "mean": -1.12, "tensor": [[-1.08, 0.37, -0.4], [0.24, -1.18, 0.26], [-0.36, 0.28, -1.1]]}], "infrared_active_frequencies_cm-1": [67, 69, 79, 88, 95, 100, 110, 118, 119, 126, 133, 135, 144, 291, 362, 365, 367], "permittivity_that_each_adds": [0.05, 0.04, 0.04, 0.53, 0.16, 0.15, 0.01, 0.0, 0.22, 1.15, 0.07, 0.88, 0.87, 0.0, 0.01, 0.03, 0.0], "other_optical_frequencies_cm-1": [61, 65, 70, 72, 73, 73, 79, 79, 81, 83, 84, 87, 95, 96, 97, 104, 104, 106, 111, 115, 115, 116, 118, 121, 121, 121, 123, 126, 128, 130, 135, 137, 140, 142, 143, 144, 144, 289, 291, 292, 298, 298, 299, 302, 363, 363, 364, 365, 367, 487, 487, 487, 487], "highest_polar_longitudinal_frequency_cm-1": 367}, "ground_state": {"method": "r²SCAN", "program": "dft", "energy_above_hull_meV_per_atom": 15, "magnetic_order": "none"}, "notes_on_the_results": {"notes": ["The k-mesh may be coarse for the vibrations. It wasn't refined further, since a small error in their forces would change the static permittivity by under 4%.", "Of the 4.22 that the ions add to the mean permittivity, 1.15 comes from the vibration at 126 cm⁻¹ (kinetic energy 73% Si and 27% K), 0.88 from that at 135 cm⁻¹ (58% K and 42% Si) and 0.87 from that at 144 cm⁻¹ (66% K and 34% Si). The lowest vibration that adds 0.1 or more is at 88 cm⁻¹ (55% Si and 45% K), and adds 0.53. The polar vibrations' mean frequency, weighted by what each adds and taken over inverse squares, is 119 cm⁻¹. That leaves out those under 79 cm⁻¹, which together add only 0.09.", "The lowest optical vibration's kinetic energy is 52% K and 48% Si, and the highest one's 100% Si.", "The structure's symmetry forbids piezoelectricity.", "The remaining notes are on the crystal's structure and ground state.", "The crystal lies 15 meV per atom above another structure of this formula, a measured one (COD 8102921) in space group P-43n."]}, "run_times": {"this_property": ["r²SCAN DFPT Γ-point phonons, permittivity and Born charges with their ground state (32 atoms, 16 k-points, further k-points of its own for the field's response): 26 min on 4 vCPUs (AMD EPYC 7571)."]}}